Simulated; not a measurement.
{"formula": "BaPaPO2", "space_group": "P4mm", "property": "refractive index and optical absorption", "method": {"name": "r²SCAN with spin–orbit coupling, by independent particles, with the shift that would give HSE06's gap without the coupling, and without excitons, local fields or phonons", "program": "dft", "known_error": "In our tests it missed 15 measured gaps of compounds of Tl, Pb or Bi by 0.4 eV on average, mostly too low, and eight refractive indices were 4% too high."}, "notes": ["Each transition is smeared by 0.1 eV, which limits how well an onset is placed.", "r²SCAN misplaces the f levels of Pa, so the transitions from or to them are unreliable.", "The remaining notes are on the crystal's structure and ground state.", "Few compounds of Pa have been made, so a missing competing phase is likelier than usual.", "Where empty 5f levels set the gap, that in r²SCAN can be far narrower than a hybrid functional's, and we haven't tested it against measurement.", "With spin–orbit coupling a gap in r²SCAN is usually too narrow, so it needn't be nearer the real one than the gap without."], "structure": {"cell": {"a": 4.386, "c": 5.601}, "sites": [["Ba", "1a", 0, 0, 0], ["Pa", "1b", 0.5, 0.5, 0.4008], ["P", "1b", 0.5, 0.5, 0.8847], ["O", "2c", 0.5, 0, 0.3527]], "relaxed_in": "r²SCAN", "starting_structure": "a calculated one from the Alexandria database"}, "values": {"refractive_index_at_long_wavelengths": 2.59, "electronic_permittivity": 6.69, "refractive_index_at_589_nm": 2.98, "refractive_index_at_589_nm_by_polarisation": {"across c": 2.7, "along c": 3.49}, "birefringence_at_long_wavelengths": 0.505, "birefringence_at_589_nm": 0.794, "abbe_number": null, "onset_of_direct_absorption_at_1_per_μm_eV": 2.21, "onset_above_band_gap_eV": 0.55, "onset_of_direct_absorption_at_10_per_μm_eV": 2.53, "direct_absorption_at_589_nm_per_μm": 0, "efficiency_of_an_ideal_solar_cell_0.5_μm_thick_by_direct_absorption_percent": 13.1}, "ground_state": {"method": "r²SCAN", "program": "dft", "energy_above_hull_meV_per_atom": 39, "magnetic_order": "none"}, "notes_on_the_results": {"notes": ["Every transition is moved up by 0.95 eV, which without the coupling would make the least direct gap 2.31 eV, as in HSE06. The coupling narrows r²SCAN's least direct gap by 0.18 eV, to 1.18 eV, which the shift makes 2.13 eV. It narrows r²SCAN's band gap by 0.34 eV, and the same change turns the 1.99 eV in HSE06 into 1.65 eV.", "The polarisations' onsets lie close together: their spread, from where one reaches 1 per μm to where all do, is 0.03 eV.", "Up to 9 eV, the mean ε₂, smoothed by 0.1 eV, has peaks of 7.2 at 3.8 eV and 7.1 at 6.9 eV.", "The mean index rises by 0.4859 from 656 to 486 nm, for an Abbe number of 4.1, which doesn't count, since the crystal absorbs at or near those wavelengths.", "Sunlight (AM1.5G) offers 23.9 mA/cm² above the band gap of 1.65 eV, of which a film 500 nm thick on a mirror, with no reflection at its front, absorbs 10.7 by direct transitions. With only the radiative loss of a perfect absorber with that gap, a film's efficiency would be 13.1%. With so indirect a gap a real film also absorbs with a phonon's help, as silicon does, and could be far more efficient.", "Without the coupling, by the same functional and shift, absorption would reach 1 per μm at 2.40 eV, which is 0.41 eV above its band gap of 1.99 eV; the spread between polarisations would be 0.22 eV; the index at 589 nm would be 2.94; a film's efficiency would be 11.7%."]}, "run_times": {"this_property": ["r²SCAN single point (5 atoms, 96 k-points): 6 s on 4 vCPUs (Intel Xeon).", "HSE06 single point with band energies (5 atoms, 180 k-points, bands at 6 k-points): 61 s on 16 vCPUs (Intel Xeon).", "r²SCAN+SOC single point with band energies (5 atoms, 96 k-points, with a search for the band edges over many further k-points): 9 s on 16 vCPUs (Intel Xeon).", "r²SCAN+SOC single point with independent-particle optics (5 atoms, 256 k-points, 32,000-point k-mesh for the optics, 78 empty bands): 28 min on 32 vCPUs (Intel Xeon).", "r²SCAN single point with independent-particle optics (5 atoms, 256 k-points, 32,000-point k-mesh for the optics, 59 bands): 1.9 min on 16 vCPUs (Intel Xeon).", "r²SCAN single point with independent-particle optics (5 atoms, 150 k-points, 75-point k-mesh for the optics, 59 bands, k·p interpolation between the k-points): 23 s on 4 vCPUs (Intel Xeon).", "Together these used 16 vCPU-hours."]}}